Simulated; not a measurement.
{"formula": "CuSbSe3", "space_group": "Cmc2_1", "property": "phonon spectrum", "method": {"name": "harmonic phonons by finite displacements in r²SCAN+rVV10", "program": "Our DFT code for the forces and phonopy 4.13 for the interpolation, with our own scripts for the force constants and sums", "known_error": "In our tests of r²SCAN, 11 of 136 crystals with a measured structure had an imaginary mode, and in 7 crystals whose lowest mode was at 20i to 73i cm⁻¹, VASP's lay within 9 cm⁻¹ of it."}, "notes": ["The force constants are from frozen waves at 6 distinct wavevectors, on a superlattice that is at least 7 Å across. The softest waves were calculated again with more k-points.", "The electrons are smeared by 0.15 eV, which weakens any anomaly that comes from the Fermi surface.", "The zone's boundary is listed only where a wave doubles the cell.", "In a metal an imaginary mode can depend on the functional: in our test on a compound without moments, one of about 70i cm⁻¹ in r²SCAN was a real 75 in PBEsol.", "The k-points can move a metal's low modes far: in our tests a denser mesh raised one by half in one metal, and made a large imaginary one real in another.", "The dispersion's lines are in the reciprocal axes of the conventional cell, and run from Γ up to the wave that doubles the primitive cell. A point with * is interpolated, which is least sure for the lowest branches, and can make a real mode imaginary. On a superlattice under 10 Å across, a low mode with * can be off by half or more, as one was in our test of HfVGe.", "A negative frequency is an imaginary one.", "Wavevectors q are in the reciprocal axes of the conventional cell. After ≡ comes the shortest equivalent one.", "The values leave out spin–orbit coupling."], "caution": "Some of these results are doubtful; see the notes after them.", "structure": {"cell": {"a": 3.944, "b": 19.008, "c": 6.406}, "sites": [["Cu", "4a", 0, 0.1211, 0], ["Sb", "4a", 0, 0.3461, 0.0398], ["Se", "4a", 0, 0.0818, 0.3448], ["Se", "4a", 0, 0.2237, 0.7892], ["Se", "4a", 0, 0.4332, 0.3574]], "relaxed_in": "r²SCAN+rVV10", "starting_structure": "a calculated one from the Alexandria database"}, "values": {"has_imaginary_modes": true, "most_imaginary_frequency_cm-1": -10, "most_imaginary_at": "q = (1, 0, 0) ≡ (0, 1, 0)", "highest_frequency_cm-1": 243, "optical_frequencies_at_gamma_cm-1": [22, 40, 44, 63, 69, 71, 73, 93, 100, 104, 106, 107, 140, 147, 151, 153, 155, 157, 163, 188, 189, 190, 192, 196, 200, 239, 240], "frequencies_at_zone_boundary_cm-1": {"q = (1, 0, 0) ≡ (0, 1, 0)": [-10, 17, 19, 36, 38, 42, 65, 67, 70, 77, 92, 96, 100, 101, 104, 139, 151, 151, 152, 152, 159, 161, 185, 190, 191, 191, 198, 199, 239, 239], "q = (0, 0, 1/2)": [27, 27, 36, 36, 57, 57, 64, 64, 78, 78, 97, 97, 104, 104, 125, 125, 143, 143, 151, 151, 164, 164, 186, 186, 189, 189, 192, 192, 243, 243], "q = (1, 0, 1/2) ≡ (0, 1, 1/2)": [37, 37, 38, 38, 50, 50, 65, 65, 75, 75, 98, 98, 104, 104, 121, 121, 138, 138, 151, 151, 167, 167, 186, 186, 189, 189, 192, 192, 243, 243], "q = (1/2, 1/2, 0)": [42, 47, 55, 56, 68, 72, 74, 77, 83, 83, 103, 105, 114, 114, 123, 124, 148, 149, 156, 158, 164, 169, 172, 172, 184, 185, 194, 195, 238, 238], "q = (1/2, 1/2, 1/2)": [44, 44, 51, 51, 60, 60, 75, 75, 86, 86, 95, 95, 112, 112, 125, 125, 148, 148, 157, 157, 171, 171, 176, 176, 186, 186, 199, 199, 237, 237]}, "dispersion_cm-1": {"(ζ, 0, 0)": {"ζ = 0": [0, 0, 0, 22, 40, 44, 63, 69, 71, 73, 93, 100, 104, 106, 107, 140, 147, 151, 153, 155, 157, 163, 188, 189, 190, 192, 196, 200, 239, 240], "ζ = 1/2*": [43, 46, 55, 56, 68, 71, 75, 77, 83, 84, 103, 104, 114, 115, 123, 124, 148, 150, 155, 159, 164, 170, 171, 173, 183, 185, 194, 195, 238, 238], "ζ = 1": [-10, 17, 19, 36, 38, 42, 65, 67, 70, 77, 92, 96, 100, 101, 104, 139, 151, 151, 152, 152, 159, 161, 185, 190, 191, 191, 198, 199, 239, 239]}, "(0, ζ, 0)": {"ζ = 0": [0, 0, 0, 22, 40, 44, 63, 69, 71, 73, 93, 100, 104, 106, 107, 140, 147, 151, 153, 155, 157, 163, 188, 189, 190, 192, 196, 200, 239, 240], "ζ = 1/2*": [-7, 10, 21, 23, 38, 45, 64, 69, 70, 75, 91, 100, 101, 104, 105, 140, 148, 151, 153, 154, 158, 162, 186, 189, 191, 192, 198, 199, 239, 240], "ζ = 1": [-10, 17, 19, 36, 38, 42, 65, 67, 70, 77, 92, 96, 100, 101, 104, 139, 151, 151, 152, 152, 159, 161, 185, 190, 191, 191, 198, 199, 239, 239]}, "(0, 0, ζ)": {"ζ = 0": [0, 0, 0, 22, 40, 44, 63, 69, 71, 73, 93, 100, 104, 106, 107, 140, 147, 151, 153, 155, 157, 163, 188, 189, 190, 192, 196, 200, 239, 240], "ζ = 1/8*": [-5, 13, 24, 25, 41, 45, 63, 70, 71, 72, 92, 101, 105, 106, 110, 138, 147, 150, 152, 155, 157, 165, 188, 189, 190, 192, 195, 198, 239, 240], "ζ = 1/4*": [13, 25, 30, 32, 49, 53, 63, 67, 69, 75, 89, 102, 105, 106, 117, 132, 148, 148, 148, 153, 157, 168, 187, 188, 189, 191, 193, 196, 241, 241], "ζ = 1/2": [27, 27, 36, 36, 57, 57, 64, 64, 78, 78, 97, 97, 104, 104, 125, 125, 143, 143, 151, 151, 164, 164, 186, 186, 189, 189, 192, 192, 243, 243]}}, "density_of_states": {"bin_width_cm-1": 20, "percent_of_modes": [1, 5, 11, 12, 8, 12, 5, 14, 10, 16, 0, 5, 2], "percent_imaginary": "<0.1"}, "mean_frequency_cm-1": null, "zero_point_energy_meV_per_atom": null, "vibrational_entropy_J_per_K_mol_atoms": null, "isochoric_heat_capacity_J_per_K_mol_atoms": null}, "ground_state": {"method": "r²SCAN+rVV10", "program": "our DFT code", "energy_above_hull_meV_per_atom": 107, "magnetic_order": "none"}, "notes_on_the_results": {"notes": ["There are imaginary modes at 1 of the 6 wavevectors that were calculated. The lowest calculated mode is 10i cm⁻¹ at the zone-boundary point q = (1, 0, 0) ≡ (0, 1, 0). It has 56% of its kinetic energy on Se, 29% on Sb and 15% on Cu, and moves the atoms mostly along c. So the crystal, as calculated, would probably distort at 0 K, unless zero-point motion prevents it. Heat can make such a structure stable, which harmonic phonons can't show.", "The sums over the modes don't count as values, since they need every mode to be real. With every imaginary mode taken as a real one of the same size, the sums over the zone give a mean frequency of 126 cm⁻¹, a zero-point energy of 23.4 meV per atom, and at 298 K an entropy of 41.3 and a heat capacity of 24.0 J/(K·mol of atoms). The lowest gap in the spectrum runs from 200 to 237 cm⁻¹."]}, "run_times": {"this_property": ["Our DFT code, r²SCAN+rVV10 single point, 102 runs: from 14 s (10 atoms, 288 k-points) to 4.9 min (20 atoms, 384 k-points) on 16 vCPUs, summing to 2.4 h.", "phonopy, phonon spectrum and thermal properties from given force constants (10 atoms): 1 s on 4 vCPUs (Intel Xeon).", "phonopy, phonon density of states from given force constants (10 atoms): 1 s on 4 vCPUs (Intel Xeon).", "phonopy, phonon dispersion from given force constants (10 atoms): 1 s on 4 vCPUs (Intel Xeon).", "Together these used 39 vCPU-hours."]}}